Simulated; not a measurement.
{"what": "The passage of one N₂ molecule from the gas through monolayer 1H-MoS₂ with a vacancy of one Mo and all its six S neighbours.", "series": ["Gases through monolayer 1H-MoS₂ with a vacancy of one Mo and all its six S neighbours (the gas changes)", "N₂ through openings in monolayer 1H-MoS₂ (the opening changes)", "N₂ through sheets with a vacancy of one metal and all its six chalcogen neighbours (the sheet changes)"], "method": "Plane-wave PAW DFT in VASP 6.6.1, with Gaussian smearing of 0.01 eV, and a correction of the energy for the cell's dipole. Structures, and every value that names no other method, are from r²SCAN+rVV10 on Γ alone, at its own lattice constant. Structures, paths and vibrations are on quicker settings (450 eV, coarser grids and softer datasets), and the values under energies are single points at 500 eV. At each minimum and top the next lower total moment was tried too. So was the next higher, if the free guest and the empty sheet have that much, if moments were opposed, or if the gap for turning a spin was under 1.2 eV. Where a low-lying state had two or more unpaired electrons on separate atoms, one start with those opposed was tried as well. The values of HSE06+D3(BJ), rev-vdW-DF2, RPBE+D3(0) are single points at those structures, from r²SCAN+rVV10's lowest spin state and any of another total within 0.4 eV, and not their own minima or saddles. D3 is added by the library dftd3, with no three-body term. Each value under energies includes the change that r²SCAN+rVV10 gave on a shifted 2×2 k-mesh. The periodic cell is neutral, with one guest, and the sheet free-standing, with no substrate or field. Spin is collinear, with no spin–orbit coupling. Energies are static, with no zero-point or thermal terms, except where they say so.", "search": "The learned potential PET-MAD-S 1.6 proposed the structures. It relaxed the gas from 36 random places and turns within the sheet, each at a fixed height and within 3.4 Å of the defect's middle, and from ten above it. From 6 of the lowest of those in which the gas and the sheet stayed whole, it pulled the gas out to both sides, which gave 6 whole ways through. r²SCAN+rVV10 followed the lowest from end to end, by our own optimiser: each image was relaxed across the path, with a spring to its proposed place, and the saddles of any highest humps were then converged with no spring. A saddle's order was tested only in the gas's own vibrations. Minima were relaxed in r²SCAN+rVV10 with every atom free and the cell fixed. No way was tried on which the gas comes out in pieces or changes atoms with the sheet, and reactions weren't searched for, so a lower route or minimum may exist.", "lab_check": "This kind missed four of its five marks against measurements, in r²SCAN+rVV10, one of them only for want of two rates. The barriers out of bilayer silica's cage for Ar, Kr and Xe are 1% under, 11% over and 22% over those that we infer from release temperatures on Ru (Zhong et al., Adv. Funct. Mater. 29, 1806583), so their rise from Ar to Xe is 57% too steep. Ten wells on graphene are 19% deeper in all than values scaled from graphite's, and neon's twice as deep. Three wells' heights are within 4%. Of twelve measured limits on rates through perfect sheets, ten are met, and for two we have no rate. We found no measured barrier for a known vacancy, boundary or hole, so those are unchecked.", "known_errors": "The search can miss a lower path or minimum. Eight random cases were searched again, harder and from another seed: seven gave the same within 2 meV, and one a top 16% higher. In cells 1.8 times as large, three cases on graphene and h-BN had tops and wells within 7%. The other functionals are at the main one's lattice constant, so part of their spread is strain. In graphene and h-BN, RPBE gains about 0.8 eV for each Å by which the sheet's bonds lengthen in all, which can be most of a low barrier, and rev-vdW-DF2 a third of that. On the chalcogenides that turns the relaxations' noise into up to 0.01 eV, or all of helium's well. ", "definitions": "Energies count from the free, relaxed gas and the empty sheet, unless they say otherwise. The path runs from above the sheet to below it. A height is that of the gas's centre of mass over the sheet's middle plane, as that lies about the opening. A well is a minimum in which the gas is whole, and none of its atoms lies within 1.2 times their covalent radii's sum of one of the sheet's. A minimum that fails that test counts as bonded, but for a noble gas's. The energy that is simply called the well's is that of the lowest before the path's first hump, or where the faces are alike, of any deeper one after its last, whose mirror image would come first. One within the opening is any between the first and last humps, and can lie outside the sheet. The contacts are the shortest, and the tightest for the atoms' covalent radii, and needn't be whole shells. An element's widening is the mean move, away from the gas and within the sheet's plane, of its atom that is nearest to the gas and any up to 0.3 Å further. A tilt is the angle of the molecule's axis from the upward normal.", "empty_sheet": {"cell": "Mo26S48", "lattice_constant_A": 3.176, "faces_are_alike": true, "widest_straight_channel_radius_to_the_nuclei_A": 3.09, "cell_moment_muB": {"r²SCAN+rVV10": 6.0, "HSE06+D3(BJ)": 6.0, "rev-vdW-DF2": 6.0, "RPBE+D3(0)": 6.0}, "largest_opposed_moments_in_the_atoms'_spheres_muB": {"HSE06+D3(BJ)": [1.12, -0.21]}, "gap_between_the_cells_levels_at_Γ_eV": {"r²SCAN+rVV10": 0.27, "HSE06+D3(BJ)": 0.69}, "about": "It was relaxed from the lowest form that an earlier search, in our DFT code, had found from starts near the plain cut. One whose atoms have hopped to other sites could be lower.", "largest_move_as_the_opening_relaxed_A": 0.31}, "free_gas": {"bonds_A": ["N–N 1.098"], "moment_muB": 0}, "outcome": "The gas bonds to the opening on its way, so it may stay there, and block it or react further, instead of passing. The search met a minimum in which the gas has bonded to the sheet, 2.04 eV under the free gas in r²SCAN+rVV10, which includes any change in the sheet's own form.", "energies": {"top_over_the_free_gas_eV": {"r²SCAN+rVV10": 0.036, "HSE06+D3(BJ)": -0.063, "rev-vdW-DF2": 0.05, "RPBE+D3(0)": 0.131}, "well_over_the_free_gas_eV": {"r²SCAN+rVV10": -0.133, "HSE06+D3(BJ)": -0.193, "rev-vdW-DF2": -0.122, "RPBE+D3(0)": -0.142}, "bonded_minimum_over_the_free_gas_eV": {"r²SCAN+rVV10": -2.04, "HSE06+D3(BJ)": -1.96, "rev-vdW-DF2": -2.29, "RPBE+D3(0)": -1.71}, "top_over_the_well_eV": {"r²SCAN+rVV10": 0.17, "HSE06+D3(BJ)": 0.131, "rev-vdW-DF2": 0.172, "RPBE+D3(0)": 0.273}}, "agreement": {"top_over_the_free_gas": "The 4 functionals span 0.19 eV (539% of r²SCAN+rVV10's value), and differ in sign.", "well_over_the_free_gas": "The 4 functionals span 0.071 eV (53% of r²SCAN+rVV10's value), and agree on the sign."}, "the_gas's_vibrations_per_cm": {"about": "Harmonic, with the sheet held still, and negative where imaginary. Those under about 100 are within the noise.", "free": [2467], "at_the_top": [48, 90, 139, 218, 2414], "along_the_path": -68}, "what_zero_point_energy_would_add_to_the_top_eV": 0.028, "well_before_the_top": {"height_A": 3.54, "from_the_axis_A": 0.29, "tilt_degrees": 34, "own_bonds_A": ["N–N 1.099"], "closest_contacts_A": ["N to S 3.70", "N to S 3.72", "N to S 3.73", "N to Mo 4.35", "N to Mo 4.35", "N to Mo 4.36"], "bader_charge_e": -0.02, "largest_move_of_a_sheet_atom_A": 0.0, "cell_moment_muB": {"r²SCAN+rVV10": 6.0, "HSE06+D3(BJ)": 6.0, "rev-vdW-DF2": 6.0, "RPBE+D3(0)": 6.0}, "largest_opposed_moments_in_the_atoms'_spheres_muB": {"HSE06+D3(BJ)": [1.13, -0.25]}, "gap_between_the_cells_levels_at_Γ_eV": {"r²SCAN+rVV10": 0.26, "HSE06+D3(BJ)": 0.69}}, "bonded_minimum": {"height_A": 0.0, "from_the_axis_A": 1.01, "tilt_degrees": 90, "own_bonds_A": ["N–N 1.247"], "closest_contacts_A": ["N to Mo 2.02", "N to Mo 2.02", "N to Mo 2.08", "N to Mo 2.38"], "bader_charge_e": -1.24, "largest_move_of_a_sheet_atom_A": 0.27, "cell_moment_muB": 0, "largest_opposed_moments_in_the_atoms'_spheres_muB": {"r²SCAN+rVV10": [0.66, -0.72], "HSE06+D3(BJ)": [0.89, -1.05], "rev-vdW-DF2": [0.35, -0.36], "RPBE+D3(0)": [0.42, -0.45]}, "gap_between_the_cells_levels_at_Γ_eV": {"r²SCAN+rVV10": 0.47, "HSE06+D3(BJ)": 0.89}}, "top_of_the_path": {"height_A": -2.85, "from_the_axis_A": 1.28, "tilt_degrees": 24, "own_bonds_A": ["N–N 1.101"], "closest_contacts_A": ["N to Mo 2.83"], "bader_charge_e": -0.06, "widening_A": {"Mo": -0.04}, "largest_move_of_a_sheet_atom_A": 0.14, "cell_moment_muB": {"r²SCAN+rVV10": 6.0, "HSE06+D3(BJ)": 6.0, "rev-vdW-DF2": 4.0, "RPBE+D3(0)": 6.0}, "largest_opposed_moments_in_the_atoms'_spheres_muB": {"HSE06+D3(BJ)": [1.39, -0.23]}, "gap_between_the_cells_levels_at_Γ_eV": {"r²SCAN+rVV10": 0.27, "HSE06+D3(BJ)": 0.72}, "energy_of_deforming_the_sheet_alone_eV": 0.1}, "path": {"about": "In r²SCAN+rVV10 on the quicker settings and the coarser mesh, with the smearing's entropy. Here energies count from the first image, in which the gas is already near the sheet, at about -0.07 eV from the free gas. The images include the saddles that were climbed. The others are only roughly relaxed, on springs, and can lie a few per cent over those. Of two humps that mirror each other only one was climbed. ", "images_height_A": [4.9, 4.35, 3.8, 3.34, 2.86, 2.62, 2.09, 1.67, 1.22, 0.79, 0.47, -0.06, -0.54, -0.9, -1.32, -1.77, -2.23, -2.85, -3.17, -3.33, -3.81, -4.35, -4.9], "images_eV": [0.0, -0.03, -0.05, -0.03, 0.12, -0.24, -0.55, -0.79, -0.91, -1.09, -1.58, -1.82, -1.42, -1.05, -0.9, -0.71, -0.48, 0.12, 0.02, -0.04, -0.05, -0.03, 0.0], "images_tilt_degrees": [18, 19, 22, 22, 24, 24, 33, 43, 52, 63, 84, 89, 77, 61, 51, 41, 31, 24, 9, 21, 18, 14, 15], "images_cell_moment_muB": [6.0, 6.0, 6.0, 6.0, 6.0, 4.0, 4.0, 4.0, 4.0, 2.0, 2.0, 4.0, 2.0, 2.0, 4.0, 4.0, 4.0, 6.0, 6.0, 6.0, 6.0, 6.0, 6.0], "saddles": [{"height_A": 2.86, "eV": 0.12}, {"height_A": -2.85, "eV": 0.12}]}, "structures": {"about": "Cartesian positions in Å, from r²SCAN+rVV10, of the guest and then of 24 of the sheet's atoms about its way.", "cell": [[14.29, 8.25, 0.0], [-14.29, 8.25, 0.0], [0.0, 0.0, 17.0]], "empty": ["Mo 3.09 -0.19 0.00", "S 4.69 -0.92 1.57", "S 4.69 -0.92 -1.57", "Mo -4.65 2.69 0.00", "S -2.93 1.67 1.52", "S -2.93 1.67 -1.52", "Mo -1.40 2.75 0.00", "S -1.55 4.52 1.56", "S -1.55 4.52 -1.56", "Mo 1.40 2.75 0.00", "S 2.93 1.67 1.52", "S 2.93 1.67 -1.52", "Mo 0.00 5.49 0.00", "S 1.55 4.52 1.56", "S 1.55 4.52 -1.56", "Mo 4.65 2.69 0.00", "Mo -1.74 -2.59 0.00", "S 0.00 -3.36 1.51", "S 0.00 -3.36 -1.51", "Mo 1.74 -2.59 0.00", "S 3.16 -3.60 -1.58", "S -4.69 -0.92 1.57", "S -4.69 -0.92 -1.57", "Mo -3.09 -0.19 0.00"], "well_before_the_top": ["N -0.49 -0.34 3.99", "N 0.02 0.01 3.08", "Mo 3.09 -0.20 0.00", "S 4.69 -0.92 1.57", "S 4.69 -0.92 -1.57", "Mo -4.65 2.69 0.00", "S -2.93 1.67 1.52", "S -2.93 1.67 -1.52", "Mo -1.40 2.75 0.00", "S -1.55 4.52 1.56", "S -1.55 4.52 -1.56", "Mo 1.40 2.75 0.00", "S 2.93 1.67 1.52", "S 2.93 1.67 -1.52", "Mo 0.00 5.49 0.00", "S 1.55 4.52 1.56", "S 1.55 4.52 -1.56", "Mo 4.65 2.69 0.00", "Mo -1.74 -2.59 0.00", "S 0.00 -3.36 1.51", "S 0.00 -3.36 -1.51", "Mo 1.74 -2.59 0.00", "S 3.16 -3.60 -1.58", "S -4.69 -0.92 1.57", "S -4.69 -0.92 -1.57", "Mo -3.09 -0.19 0.00"], "bonded_minimum": ["N -0.14 1.25 -0.01", "N -1.04 0.39 0.00", "Mo 3.10 -0.20 0.00", "S 4.71 -0.93 1.56", "S 4.71 -0.93 -1.56", "Mo -4.76 2.73 0.00", "S -3.13 1.82 1.63", "S -3.13 1.82 -1.63", "Mo -1.65 2.68 0.00", "S -1.60 4.51 1.55", "S -1.60 4.51 -1.55", "Mo 1.44 2.52 0.00", "S 3.00 1.63 1.55", "S 3.01 1.63 -1.55", "Mo -0.02 5.42 0.00", "S 1.53 4.39 1.53", "S 1.53 4.39 -1.53", "Mo 4.67 2.69 0.00", "Mo -1.58 -2.59 0.00", "S 0.07 -3.40 1.54", "S 0.07 -3.40 -1.54", "Mo 1.73 -2.58 0.00", "S 3.16 -3.62 -1.56", "S -4.64 -0.86 1.56", "S -4.64 -0.86 -1.56", "Mo -3.03 0.04 0.00"], "top_of_the_path": ["N 0.24 1.43 -2.36", "N -0.10 1.13 -3.36", "Mo 3.09 -0.17 -0.04", "S 4.68 -0.91 1.55", "S 4.72 -0.93 -1.58", "Mo -4.67 2.69 0.03", "S -2.96 1.67 1.56", "S -2.98 1.67 -1.49", "Mo -1.47 2.79 0.04", "S -1.54 4.57 1.59", "S -1.57 4.53 -1.57", "Mo 1.41 2.70 -0.11", "S 2.91 1.68 1.47", "S 3.06 1.69 -1.56", "Mo 0.00 5.48 -0.02", "S 1.55 4.45 1.49", "S 1.56 4.52 -1.61", "Mo 4.69 2.70 -0.01", "Mo -1.74 -2.58 0.01", "S 0.00 -3.35 1.51", "S -0.01 -3.35 -1.51", "Mo 1.73 -2.58 -0.01", "S 3.16 -3.60 -1.57", "S -4.71 -0.93 1.59", "S -4.71 -0.93 -1.56", "Mo -3.13 -0.20 0.02"]}, "run_times": ["r²SCAN+rVV10 relaxations of the perfect sheet's unit in VASP, at eight lattice constants (3 atoms): 1,317 s on 8 vCPUs (AMD EPYC).", "r²SCAN+rVV10 relaxation in VASP, with any trials of other spin states, 6 runs (74 to 76 atoms): 6,601 to 16,184 s each on 32 vCPUs (AMD EPYC, Intel Xeon).", "r²SCAN+rVV10 relaxation in VASP, with any trials of other spin states (2 atoms): 235 s on 8 vCPUs (AMD EPYC).", "a search for resting places and paths, by the learned potential PET-MAD-S 1.6 (76 atoms): 933 s on 8 vCPUs (Intel Xeon).", "r²SCAN+rVV10 relaxation of one image across its path, in VASP, 23 runs (76 atoms): 1,290 to 11,705 s each on 16 vCPUs (AMD EPYC, Intel Xeon).", "r²SCAN+rVV10 search for a saddle in VASP, with the guest's vibrations and any trials of other spin states there, 2 runs (76 atoms): 21,121 to 22,351 s each on 32 vCPUs (AMD EPYC).", "single points in VASP, with any trials of other spin states, by r²SCAN+rVV10, rev-vdW-DF2, RPBE+D3(0), 4 runs (74 to 76 atoms): 20,950 to 30,576 s each on 16 vCPUs (AMD EPYC, Intel Xeon).", "single points in VASP, with any trials of other spin states, by r²SCAN+rVV10, HSE06+D3(BJ), 4 runs (74 to 76 atoms): 14,978 to 40,686 s each on 32 vCPUs (AMD EPYC, Intel Xeon).", "single points in VASP, with any trials of other spin states, by r²SCAN+rVV10 (74 atoms): 10,271 s on 16 vCPUs (AMD EPYC).", "the guest's vibrations by finite differences, in r²SCAN+rVV10, in VASP (2 atoms): 489 s on 8 vCPUs (AMD EPYC).", "single points in VASP, with any trials of other spin states, by r²SCAN+rVV10, rev-vdW-DF2, RPBE+D3(0) (2 atoms): 296 s on 8 vCPUs (AMD EPYC).", "single points in VASP, with any trials of other spin states, by r²SCAN+rVV10, HSE06+D3(BJ) (2 atoms): 225 s on 8 vCPUs (AMD EPYC).", "single points in VASP, with any trials of other spin states, by r²SCAN+rVV10 (2 atoms): 56 s on 8 vCPUs (AMD EPYC)."]}